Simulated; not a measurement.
{"formula": "LiCo8O16", "space_group": "P1", "property": "magnetic ground state among collinear orders", "method": {"name": "r²SCAN+U (U = 2.3 eV on Co)", "program": "dft", "known_error": "On oxides and halides with a U in our tests, it told rightly whether a magnet has a net moment or is an antiferromagnet in 158 of 184, missed measured ordered moments by 0.3 μB on average, and gave an order to 10 of 11 that really have none. Its competing phases and elements may have used any of our builds. Put on one zero, their energies agreed within 0.13 meV per atom in nine of ten, but about one magnetic run in fifty ended in another state."}, "notes": ["The moments are spins alone, and a site's is that within a sphere whose radius is about 0.4 of its atom's shortest bond.", "A label such as Co1 counts that element's sites, in the structure's order.", "In our tests on oxides, the gap in r²SCAN with a U missed measured ones by 0.5 eV on average, and was about as often too wide as too narrow.", "With a U, an order of the d orbitals can distort a crystal far more than it really does."], "caution": "Some of these results are doubtful; see the notes after them.", "values": {"magnetic_order": "ferrimagnetic", "kind_of_order_is_decided_in_this_method": false, "net_moment_μB_per_formula_unit": 1.0, "magnetisation_T": 0.045, "site_moments_μB": {"Co1": 1.04, "Co8": -1.02, "Co2": -1.04, "Co7": 1.05, "Co3": 1.04, "Co4": -1.02, "Co5": 1.04, "O11": -0.06, "O10": -0.04}, "list_of_orders": [{"order": "the ground state's order (spins opposed in none of the Co1–Co7 pairs at 2.79 Å, all of the Co4–Co7 pairs at 2.80 Å, none of the Co2–Co8 pairs at 2.80 Å and none of the Co4–Co8 pairs at 4.95 Å)", "energy_meV_per_magnetic_atom": -17.0}, {"order": "spins opposed in all of the Co1–Co7 pairs at 2.79 Å, all of the Co4–Co7 pairs at 2.80 Å, all of the Co2–Co8 pairs at 2.80 Å and all of the Co4–Co8 pairs at 4.95 Å", "energy_meV_per_magnetic_atom": -16.9}, {"order": "spins opposed in all of the Co1–Co7 pairs at 2.79 Å, all of the Co4–Co7 pairs at 2.80 Å, all of the Co2–Co8 pairs at 2.80 Å and none of the Co4–Co8 pairs at 4.95 Å", "energy_meV_per_magnetic_atom": -16.9}, {"order": "parallel spins", "energy_meV_per_magnetic_atom": 0}]}, "structure": {"cell": {"a": 6.363, "b": 6.436, "c": 7.418, "alpha": 75.52, "beta": 65.9, "gamma": 70.79}, "sites": [["Li", "1a", 0, 0, 0], ["Co", "1a", 0.0646, 0.4488, 0.8149], ["Co", "1a", 0.1833, 0.3186, 0.4426], ["Co", "1a", 0.3139, 0.1969, 0.0652], ["Co", "1a", 0.441, 0.0723, 0.6896], ["Co", "1a", 0.5527, 0.9383, 0.3209], ["Co", "1a", 0.6794, 0.8142, 0.9456], ["Co", "1a", 0.8097, 0.6935, 0.5696], ["Co", "1a", 0.9265, 0.5634, 0.1974], ["O", "1a", 0.1192, 0.1896, 0.7121], ["O", "1a", 0.1273, 0.5754, 0.5511], ["O", "1a", 0.2396, 0.0646, 0.3318], ["O", "1a", 0.2471, 0.4493, 0.1798], ["O", "1a", 0.359, 0.945, 0.9565], ["O", "1a", 0.3807, 0.3278, 0.8004], ["O", "1a", 0.4925, 0.8142, 0.5867], ["O", "1a", 0.4997, 0.1973, 0.424], ["O", "1a", 0.6145, 0.6818, 0.2145], ["O", "1a", 0.6282, 0.0704, 0.0556], ["O", "1a", 0.7486, 0.5592, 0.8307], ["O", "1a", 0.7504, 0.9479, 0.6769], ["O", "1a", 0.8674, 0.4364, 0.4619], ["O", "1a", 0.873, 0.8231, 0.298], ["O", "1a", 0.9967, 0.3068, 0.079], ["O", "1a", 0.9977, 0.7015, 0.9346]], "relaxed_in": "r²SCAN+U (U = 2.3 eV on Co)", "starting_structure": "a calculated one from the Materials Project"}, "ground_state": {"method": "r²SCAN+U", "program": "dft", "energy_above_hull_meV_per_atom": 149}, "notes_on_the_results": {"notes": ["By their coarse meshes of k-points, the list's energies can be several meV off.", "The crystal's relaxation began in space group P-1 with 25 atoms in the primitive cell, and didn't keep that symmetry.", "The magnetic order is undecided, since the lowest states are too close to rank with confidence. One of them has opposed spins and no net moment, and the values are for another. Spins are parallel out to 2.79 Å, and opposed in all of the Co4–Co7 pairs at 2.80 Å and in all of the Co5–Co8 pairs at 2.81 Å.", "This is the lowest state found from 58 collinear starts. The list's distances and energies, per magnetic atom, are from rougher runs with fewer k-points, on the structure relaxed from parallel spins. With the two compared states relaxed and with the full k-points, this state lies 18.6 meV per magnetic atom below parallel spins. The list leaves out further states, from −16.8 up. The atoms that count as magnetic here are 7/8 of the Co.", "The electrons with a U may settle in several states, and this is the lowest that a search found in this cell. The orbitals with a U have less symmetry than the starting structure, and the atoms were free to follow. A run that starts from free atoms' orbitals, with high parallel spins, ends instead in a metal with moments of 2.6 μB. That lies 362 meV per atom above the lowest state that a search of the orbitals finds, with both on a starting guess that a learned potential had relaxed and DFT hadn't."]}}